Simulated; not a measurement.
{"formula": "La11Mg9Co4", "space_group": "Cmmm", "property": "electric field gradients and quadrupole couplings", "method": {"name": "r²SCAN", "program": "dft", "known_error": "In our tests on 74 crystals, none a known magnet or with a U, 83 quadrupole couplings lay typically 10% from the measured ones, but small ones can be far off, and in four salts with nearly degenerate d orbitals Fe's Mössbauer splittings were mostly 1.6 to 3 times too large."}, "notes": ["The gradients are for atoms at rest. Vzz is the tensor's principal value of largest size. A coupling is the size of eQVzz/h, for the isotope's tabulated quadrupole moment Q (Stone, IAEA, INDC(NDS)-0833, 2021). A site's number counts its element's sites in the structure's order.", "The gradients are those of the magnetic state, whose order, uneven filling of the orbitals or slight distortion can give a site a gradient or an asymmetry that the structure's symmetry forbids. Where it makes a site's atoms differ, the largest is given. An NQR line leaves out the hyperfine field of that order, which would split it.", "The remaining notes are on the crystal's structure and ground state.", "r²SCAN puts the magnetic metals Cr, Fe and Co too low in energy beside many of their compounds, so one that has been made can seem unstable, most of all where that element is among its competing phases.", "r²SCAN can give a metal moments that are too large, or that the real one lacks, and can choose the wrong order."], "caution": "Some of these results are doubtful; see the notes after them.", "values": {"sites": {"La1": {"Vzz_1e21_V_per_m2": 14.4, "asymmetry": 0.08, "isotope": "139La", "quadrupole_coupling_size_MHz": 71.7, "highest_NQR_line_MHz": 15.4}, "La2": {"Vzz_1e21_V_per_m2": 2.74, "asymmetry": 0.48, "isotope": "139La", "quadrupole_coupling_size_MHz": 13.6, "highest_NQR_line_MHz": 2.85}, "La3": {"Vzz_1e21_V_per_m2": -3.52, "asymmetry": 0.96, "isotope": "139La", "quadrupole_coupling_size_MHz": 17.5, "highest_NQR_line_MHz": 3.38}, "La4": {"Vzz_1e21_V_per_m2": -2.97, "asymmetry": 0.18, "isotope": "139La", "quadrupole_coupling_size_MHz": 14.8, "highest_NQR_line_MHz": 3.16}, "La5": {"Vzz_1e21_V_per_m2": 3.43, "asymmetry": 0.37, "isotope": "139La", "quadrupole_coupling_size_MHz": 17.1, "highest_NQR_line_MHz": 3.61}, "Mg1": {"Vzz_1e21_V_per_m2": 1.91, "asymmetry": 0.08, "isotope": "25Mg", "quadrupole_coupling_size_MHz": 9.21, "highest_NQR_line_MHz": 2.76}, "Mg2": {"Vzz_1e21_V_per_m2": 0.28, "asymmetry": 0.41, "isotope": "25Mg", "quadrupole_coupling_size_MHz": 1.37, "highest_NQR_line_MHz": 0.398}, "Mg3": {"Vzz_1e21_V_per_m2": -0.21, "asymmetry": 0.49, "isotope": "25Mg", "quadrupole_coupling_size_MHz": 0.996, "highest_NQR_line_MHz": 0.287}, "Co": {"Vzz_1e21_V_per_m2": -2.16, "asymmetry": 0.78, "Vzz_axis": "towards a neighbouring Mg", "isotope": "59Co", "quadrupole_coupling_size_MHz": 21.9, "highest_NQR_line_MHz": 4.39}}}, "structure": {"cell": {"a": 15.296, "b": 23.089, "c": 3.857}, "sites": [["La", "2a", 0, 0, 0], ["La", "4g", 0.3045, 0, 0], ["La", "4i", 0, 0.1533, 0], ["La", "4i", 0, 0.3645, 0], ["La", "8p", 0.2401, 0.3369, 0], ["Mg", "2c", 0.5, 0, 0.5], ["Mg", "8q", 0.1071, 0.2527, 0.5], ["Mg", "8q", 0.1464, 0.0714, 0.5], ["Co", "8q", 0.1357, 0.4084, 0.5]], "relaxed_in": "r²SCAN", "starting_structure": "a calculated one from the Alexandria database"}, "ground_state": {"method": "r²SCAN", "program": "dft", "energy_above_hull_meV_per_atom": 59, "magnetic_order": "ferromagnetic", "kind_of_order_is_decided_in_this_method": false}, "notes_on_the_results": {"notes": ["At La1, La2, La3, La4, La5, Mg1, Mg2 and Mg3, a coarser mesh of k-points may change the gradient by up to a quarter, or by 0.04 × 10²¹ V/m² where it is small.", "Where the asymmetry is near 1, Vzz's sign and axis say little.", "The remaining notes are on the crystal's structure and ground state.", "The magnetic order is undecided, since the lowest states are too close to rank with confidence."]}, "run_times": {"this_property": ["r²SCAN single point with electric field gradients, 2 runs (24 atoms, spin-polarised): 1.9 min (168 k-points) and 2.6 min (264 k-points) on 16 vCPUs (AMD EPYC).", "r²SCAN single point (24 atoms, 160 k-points, spin-polarised): 2.7 min on 16 vCPUs (AMD EPYC).", "Together these used 1.9 vCPU-hours."]}}